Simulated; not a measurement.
{"formula": "Ca2Ir3PdGa4", "space_group": "P-4m2", "property": "relaxed structure and formation energy", "method": {"name": "r²SCAN", "program": "our DFT code", "known_error": "On alloys and other crystals with few anions or none in our tests, it missed measured formation enthalpies by 0.05 eV per atom and volumes by 1.5% on average. Its competing phases and elements may have used any of our builds. Put on one zero, their energies agreed within 0.13 meV per atom in nine of ten, but about one magnetic run in fifty ended in another state."}, "notes": ["A learned potential took the relaxation's first steps, and DFT finished it. No distortion of lower symmetry was looked for, except any that an order of spins or orbitals brings, so the crystal may be unstable against one.", "The values with spin–orbit coupling rest on a further run, with no atom moved. All the others leave it out. In our tests on six compounds, our DFT code and VASP differed by 0.01 eV per atom on average in the coupling's effect on the formation energy.", "The hull is built from a list of measured and predicted phases of these elements, in the same method. Most of those were relaxed by a learned potential and then loosely by DFT, which in a few left the potential's cell as it was.", "In our tests the cohesive energies of 22 transition metals missed by 0.4 eV per atom on average, and a compound carries its elements' errors in proportion.", "The states at the Fermi level are averaged over about 0.1 eV.", "A label such as Ir1 counts that element's sites, in the structure's order.", "Our list of phases has no other structure of this formula, so none was compared."], "values": {"formation_energy_eV_per_atom": -0.707, "energy_above_hull_meV_per_atom": 0, "cohesive_energy_eV_per_atom": 4.81, "band_gap_eV": 0.0, "states_at_fermi_level_per_eV_per_atom": 0.35, "unenhanced_sommerfeld_coefficient_mJ_per_K2_per_mol_of_atoms": 0.83, "density_g_per_cm3": 9.5, "volume_Å3_per_atom": 18.22, "magnetic_order": "none", "formation_energy_with_spin_orbit_eV_per_atom": -0.687, "band_gap_with_spin_orbit_eV": 0.0, "states_at_fermi_level_with_spin_orbit_per_eV_per_atom": 0.36, "dimensions_of_bonding": 3, "is_polar": false, "nearest_neighbours_Å": {"Ir–Ga": 2.45, "Pd–Ga": 2.49, "Ca–Ga": 3.22}, "neighbours": {"Ca": "8 Ga (4 at 3.22 and 4 at 3.33 Å), 6 Ir (4 at 3.22 and 2 at 3.31 Å) and 2 Pd at 3.31 Å", "Ir1": "4 Ga at 2.49 Å, 4 Pd at 2.98 Å and 4 Ca at 3.31 Å [distorted cuboctahedron]", "Ir2": "5 Ga (1 at 2.45 and 4 at 2.50 Å) and 4 Ca at 3.22 Å", "Pd": "4 Ga at 2.49 Å, 4 Ir at 2.98 Å and 4 Ca at 3.31 Å [distorted cuboctahedron]", "Ga1 and Ga2": "4 Ir at 2.50 Å, 4 Ga at 2.98 Å and 4 Ca at 3.33 Å [distorted cuboctahedron]", "Ga3": "3 Ir (1 at 2.45 and 2 at 2.49 Å), 2 Pd at 2.49 Å and 4 Ca at 3.22 Å"}, "lowest_mixture_of_other_formulas": [{"formula": "CaIr2Ga2", "space_group": "P4/nmm", "share_of_atoms": 0.5, "formation_energy_eV_per_atom": -0.661, "structure_is_from": "OQMD"}, {"formula": "CaIrPdGa2", "space_group": "P4/nmm", "share_of_atoms": 0.5, "formation_energy_eV_per_atom": -0.737, "structure_is_from": "OQMD"}], "energy_above_that_mixture_meV_per_atom": -8}, "structure": {"cell": {"a": 4.209, "c": 10.284}, "sites": [["Ca", "2g", 0, 0.5, 0.2488], ["Ir", "1a", 0, 0, 0], ["Ir", "2g", 0, 0.5, 0.6318], ["Pd", "1b", 0.5, 0.5, 0], ["Ga", "1c", 0.5, 0.5, 0.5], ["Ga", "1d", 0, 0, 0.5], ["Ga", "2g", 0, 0.5, 0.8704]], "relaxed_in": "r²SCAN", "before_relaxation": {"source": "a calculated one from the Alexandria database", "space_group": "P-4m2", "cell": {"a": 4.229, "c": 10.475}, "sites": [["Ca", "2g", 0, 0.5, 0.2475], ["Ir", "1a", 0, 0, 0], ["Ir", "2g", 0, 0.5, 0.6331], ["Pd", "1b", 0.5, 0.5, 0], ["Ga", "1c", 0.5, 0.5, 0.5], ["Ga", "1d", 0, 0, 0.5], ["Ga", "2g", 0, 0.5, 0.8697]]}}, "notes_on_the_results": {"notes": ["The formation energy is relative to fcc Ca, fcc Ir, fcc Pd (ferromagnetic in r²SCAN, unlike the real metal; the moments lower that metal by about 10 meV per Pd atom) and α-Ga.", "The relaxed crystal is itself among the listed phases, one from Alexandria.", "No lower state came from starting with parallel spins."]}, "run_times": {"relaxation_and_ground_state": ["The learned potential PET-MAD, first guess at the structure, which DFT may not use (10 atoms): 10 s on 4 vCPUs (AMD EPYC).", "Our DFT code, r²SCAN single point, 5 runs (10 atoms): from 11 s (196 k-points, light settings) to 22 s (196 k-points, spin-polarised, light settings) on 4 vCPUs (AMD EPYC), summing to 92 s.", "Our DFT code, r²SCAN relaxation (10 atoms, 200 k-points, 4 steps): 20 s on 4 vCPUs (AMD EPYC).", "Our DFT code, r²SCAN single point with band energies (10 atoms, 256 k-points, bands at 126 k-points): 15 s on 16 vCPUs (AMD EPYC).", "Our DFT code, r²SCAN single point with density of states (10 atoms, 147 k-points, 1,176-point k-mesh for the density of states): 38 s on 4 vCPUs (AMD EPYC).", "Our DFT code, r²SCAN+SOC single point with density of states (10 atoms, 147 k-points, 1,176-point k-mesh for the density of states): 35 s on 16 vCPUs (AMD EPYC).", "Together these used 24 vCPU-minutes."]}}